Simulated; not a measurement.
{"formula": "C28H28N4O2S2", "space_group": "P-1", "property": "orbital make-up of the electronic states", "method": {"name": "r²SCAN+rVV10, with Löwdin's projections of the states", "program": "our DFT code", "known_error": "In our tests on 61 crystals, our DFT code and VASP agreed within 0.05 eV on a centre and 1 point on a share nine times in ten, but another choice of orbitals often changes a share by 10 to 60% of itself, and typically moves a centre by 0.1 eV, or by 0.3 for an early metal's d and 0.7 for a metal's p."}, "notes": ["Our DFT code projects the states on free atoms' orbitals, made orthogonal by Löwdin's method, and our own script averages over energy, so counts and shares are approximate.", "A shell's centre is the mean energy of the middle 80% of its filled states, over all its element's atoms, and its marks are the means around their 10% and 90% points. Its count includes its share of the bonds, so a formally empty shell has one too.", "Energies are from the valence-band top, and states are counted down to −12 eV. A shell may have gaps between its marks, so its centre is a mean and needn't be a level. Weight in a distant band can pull a mark far out, and the centre too.", "The shares of the highest filled and the lowest empty state are means over any states that are degenerate with them. Those within 0.3 eV can differ, since a flatter band nearby can outweigh that state.", "The rest of the states lies in shells that aren't named, such as most elements' outer s, or in no orbital, as between the atoms.", "The remaining notes are on the crystal's structure and ground state.", "In a crystal of molecules, the gap in r²SCAN+rVV10 was typically 35 to 45% narrower than by G₀W₀ in our tests."], "caution": "Some of these results are doubtful; see the notes after them.", "values": {"filled_shells": {"C 2p": {"electrons_per_atom": 2.8, "centre_eV": -4.99, "lower_mark_eV": -9.4, "upper_mark_eV": -1.2}, "H 1s": {"electrons_per_atom": 0.7, "centre_eV": -5.94, "lower_mark_eV": -9.8, "upper_mark_eV": -3.2}, "O 2p": {"electrons_per_atom": 4.0, "centre_eV": -5.07, "lower_mark_eV": -8.5, "upper_mark_eV": -1.7}, "N 2p": {"electrons_per_atom": 3.6, "centre_eV": -4.97, "lower_mark_eV": -10.3, "upper_mark_eV": -0.9}, "S 3p": {"electrons_per_atom": 4.4, "centre_eV": -1.13, "lower_mark_eV": -5.1, "upper_mark_eV": -0.1}}, "shares_within_0.3_eV_of_the_valence_band_top_percent": {"S 3p": 62, "C 2p": 24, "N 2p": 11, "O 2p": 1, "the rest": 2}, "shares_within_0.3_eV_of_the_conduction_band_bottom_percent": {"C 2p": 77, "N 2p": 19, "the rest": 3}, "shares_of_the_highest_filled_state_percent": {"C 2p": 45, "S 3p": 33, "N 2p": 19, "O 2p": 1, "the rest": 1}, "shares_of_the_lowest_empty_state_percent": {"C 2p": 77, "N 2p": 19, "the rest": 3}}, "structure": {"cell": {"a": 7.727, "b": 9.159, "c": 9.52, "alpha": 73.49, "beta": 81.93, "gamma": 71.66}, "sites": [["C", "2i", 0.0431, 0.2791, 0.2593], ["C", "2i", 0.0728, 0.4366, 0.9977], ["C", "2i", 0.106, 0.1392, 0.3651], ["C", "2i", 0.1287, 0.2962, 0.1179], ["C", "2i", 0.1778, 0.6005, 0.3668], ["C", "2i", 0.2171, 0.9804, 0.8382], ["C", "2i", 0.2196, 0.8595, 0.966], ["C", "2i", 0.2753, 0.1683, 0.0937], ["C", "2i", 0.3008, 0.9449, 0.7085], ["C", "2i", 0.3055, 0.7026, 0.9617], ["C", "2i", 0.3277, 0.0322, 0.2067], ["C", "2i", 0.3873, 0.6651, 0.832], ["C", "2i", 0.3864, 0.787, 0.7044], ["C", "2i", 0.4018, 0.3569, 0.467], ["H", "2i", 0.041, 0.1239, 0.4751], ["H", "2i", 0.071, 0.6271, 0.7123], ["H", "2i", 0.0883, 0.5767, 0.4641], ["H", "2i", 0.1011, 0.6422, 0.2684], ["H", "2i", 0.1578, 0.4348, 0.8967], ["H", "2i", 0.154, 0.1039, 0.8394], ["H", "2i", 0.1561, 0.8879, 0.0675], ["H", "2i", 0.2445, 0.6871, 0.3735], ["H", "2i", 0.3042, 0.0397, 0.6103], ["H", "2i", 0.3058, 0.6069, 0.0597], ["H", "2i", 0.3478, 0.1755, -0.013], ["H", "2i", 0.3932, 0.8476, 0.4784], ["H", "2i", 0.4403, 0.9309, 0.1907], ["H", "2i", 0.4477, 0.5426, 0.8289], ["O", "2i", 0.3144, 0.4572, 0.3508], ["N", "2i", 0.2462, 0.0161, 0.3413], ["N", "2i", 0.4594, 0.7618, 0.5663], ["S", "2i", 0.3439, 0.3681, 0.6409]], "relaxed_in": "r²SCAN+rVV10", "starting_structure": "a measured one from the Crystallography Open Database"}, "ground_state": {"method": "r²SCAN+rVV10", "program": "our DFT code", "energy_above_hull_meV_per_atom": 204, "magnetic_order": "none"}, "notes_on_the_results": {"notes": ["What a shell has below the lowest energy that is counted, as in the 2s bands of N, O and F, is left out, so its count can be short. That limit may run through a band here, so the marks and centres of N 2p may depend on it."]}, "run_times": {"this_property": ["Our DFT code, r²SCAN+rVV10 single point with density of states (64 atoms, 36 k-points, 336-point k-mesh for the density of states): 1.7 min on 16 vCPUs (AMD EPYC)."]}}